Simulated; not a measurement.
{"formula": "NdCrO4", "space_group": "I4_1/amd", "property": "band gap", "method": {"name": "HSE06, without phonons or spin–orbit coupling", "program": "our DFT code", "known_error": "In our tests on 44 magnetic insulators of 3d metals, HSE06 missed the measured gap, mostly an edge of absorption, by 0.7 eV on average, and was usually too wide."}, "notes": ["Real 4f levels can lie within the gap, and absorb light below it.", "HSE06 can hold up moments and open a false gap in a compound that is really a metal, as many with one d electron or a mixed valence are.", "Coordinates of k are in the reciprocal axes of the conventional cell.", "The remaining notes are on the crystal's structure and ground state.", "Nd is calculated as trivalent, with its 4f electrons held in the core, so their moment and levels are left out. Its PAW file is pslibrary's, regenerated with an added f projector that was set by agreement with VASP.", "r²SCAN+U can choose the wrong magnetic order, or give one to a crystal that really has none."], "values": {"band_gap_eV": 2.21, "gap_type": "direct", "valence_top_at": "zone-boundary point k = (1, 0, 0)", "conduction_bottom_at": "zone-boundary point k = (1, 0, 0)", "least_direct_gap_eV": 2.21, "sizes_of_the_largest_moments_within_atomic_spheres_μB": {"Cr": 0.76}}, "measured": ["Measured: ordered moment 0.66 μB (for Cr, at 2 K, by neutron diffraction, on a powder)."], "structure": {"origin_choice": 2, "cell": {"a": 7.327, "c": 6.408}, "sites": [["Nd", "4a", 0, 0.75, 0.125], ["Cr", "4b", 0, 0.25, 0.375], ["O", "16h", 0, 0.073, 0.2041]], "relaxed_in": "r²SCAN+U (U = 1 eV on Cr)", "starting_structure": "a measured one from the Crystallography Open Database"}, "ground_state": {"method": "r²SCAN+U", "program": "our DFT code", "energy_above_hull_meV_per_atom": 0, "band_gap_eV": 0.46, "magnetic_order_without_4f_moments": "antiferromagnetic"}, "notes_on_the_results": {"notes": ["HSE06 was started in more than one way, since it can stay in whichever state of an open shell it begins with.", "The run that is given began from a filling of the orbitals that a search in PBEsol+U had found, with a U on the d or f orbitals in its semilocal first stage alone.", "It ends 11 meV per atom below the state that HSE06 reaches from r²SCAN+U's moments alone, on the same structure."]}, "run_times": {"this_property": ["Our DFT code, HSE06 single point with band energies, 2 runs (12 atoms, 45 k-points, bands at 5 k-points, spin-polarised): 11 to 14 min each on 16 vCPUs (Intel Xeon).", "Our DFT code, PBEsol+U single point, 2 runs (12 atoms, 3×3×3 k-mesh, spin-polarised): 7 to 21 s each on 16 vCPUs (Intel Xeon).", "Our DFT code, PBEsol+U search for the lowest filling of the orbitals (12 atoms, 3×3×3 k-mesh, spin-polarised, light settings): 39 s on 16 vCPUs (Intel Xeon).", "Together these used 6.7 vCPU-hours."]}}